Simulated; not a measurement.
{"formula": "BaMg4AuZn2", "space_group": "R-3m", "property": "Mössbauer parameters", "of": {"nucleus": "197Au"}, "method": {"name": "r²SCAN", "program": "dft", "known_error": "Those of linear gold(I) were 11 to 38% too small, and those of square-planar gold(III) up to 1.9 mm/s off, most of all where the measured one is near zero."}, "notes": ["Spin–orbit coupling is left out, which can move the gradients at and beside Au. In our tests it moved some heavy elements' by next to nothing, and Bi's in Bi₂Se₃ by over half.", "The line was fitted to shifts from −1.47 to +2.45 mm/s, so one outside that range may be further off."], "structure": {"cell": {"a": 4.67, "c": 30.712}, "sites": [["Ba", "3a", 0, 0, 0], ["Mg", "6c", 0, 0, 0.1385], ["Mg", "6c", 0, 0, 0.4146], ["Au", "3b", 0, 0, 0.5], ["Zn", "6c", 0, 0, 0.245]], "relaxed_in": "r²SCAN", "starting_structure": "a calculated one from the Alexandria database"}, "values": {"sites": {"Au": {"isomer_shift_mm_per_s": null, "quadrupole_splitting_mm_per_s": 0.92, "Vzz_1e21_V_per_m2": 8.68, "asymmetry": 0, "Vzz_axis": "along c (towards a neighbouring Mg)"}}}, "ground_state": {"method": "r²SCAN", "program": "dft", "energy_above_hull_meV_per_atom": 107, "magnetic_order": "none"}, "notes_on_the_results": {"notes": ["The parameters are for atoms at rest. Velocities are for the γ ray of 77.3 keV. The splitting has the sign of eQVzz, for the ground level's tabulated quadrupole moment Q of +547 mb (Stone, IAEA, INDC(NDS)-0833, 2021).", "At Au the isomer shift comes out as +5.81 mm/s.", "By Löwdin's projections in the DFT code, Au's d orbitals hold 9.85 electrons, and dxy + dx²−y² − (dxz + dyz)/2 − dz² is −0.01, with z along the axis of Vzz. These counts move charge from anions to cations, so they compare only between sites with like neighbours, and to about 0.03 electron. A positive imbalance makes Vzz more positive, but uneven p orbitals, which aren't counted, often outweigh it.", "The isomer shift is against a source in Pt, from the density at the nucleus by a straight line that is fitted to the measured shifts of 12 sites. It misses those by nearly a fifth of their range, so the shift isn't given as a value."]}, "run_times": {"this_property": ["r²SCAN single point with electric field gradients (8 atoms, 2,700 k-points): 3.4 min on 4 vCPUs (Intel Xeon).", "r²SCAN single point with electric field gradients on a coarser k-mesh as a check (8 atoms, 1,323 k-points): 45 s on 4 vCPUs (Intel Xeon).", "r²SCAN single point (8 atoms, 578 k-points): 47 s on 4 vCPUs (Intel Xeon).", "Together these used 20 vCPU-minutes."]}}